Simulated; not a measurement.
{"formula": "LiScP2O7", "space_group": "P2_1", "property": "lattice thermal conductivity", "of": {"temperature_K": 600}, "method": {"name": "the phonons' Boltzmann equation with three-phonon, four-phonon and isotope scattering, and wave-like tunnelling between branches, on forces from r²SCAN", "program": "The DFT code, phono3py 4.13 and FourPhonon 1.3, with our own scripts for the force constants", "known_error": "In our test of r²SCAN near 300 K on 7 crystals with such strongly damped phonons, it was typically a factor of 1.4 from the measured value, and mostly too low."}, "notes": ["The conductivity is a mean over directions, for the perfect lattice as it is at 0 K, whether or not that survives to this temperature.", "The force constants were fitted to the forces in 142 randomly displaced supercells, with Born charges found by perturbation theory with r²SCAN.", "The strongest bonds set the cubic forces' share, which says little of a loosely held atom.", "The carriers' medians are weighted by the heat that each mode carries, and that of the free path needn't be the product of the other two. These medians follow whichever modes still carry the heat, so more scattering can raise them.", "Branches are counted from the lowest at each wavevector.", "The phonons' mesh has 315 wavevectors, and a listed mode's share of the heat is that of all its equivalent wavevectors together. The modes nearest Γ also stand for the longer waves that the mesh misses, so their shares, and those of the lowest frequencies, depend on the mesh. The four-phonon rates are sampled at random, so the lifetime and share of a mode that is scattered mostly that way can be far off.", "Tunnelling between branches is in the conductivity, and is left out of the shares of the heat and of the medians.", "An element's sites are numbered in the order in which the structure lists them.", "Wavevectors q are in the reciprocal axes of the conventional cell.", "The remaining notes are on the crystal's structure and ground state.", "The gap in r²SCAN is typically 20 to 30% too narrow, by our tests."], "caution": "Some of these results are doubtful; see the notes after them.", "structure": {"cell": {"a": 4.942, "b": 8.392, "c": 7.066, "beta": 109.56}, "sites": [["Li", "2a", 0.1831, 0, 0.1604], ["Sc", "2a", 0.2142, 0.3543, 0.2321], ["P", "2a", 0.2086, 0.0684, 0.5782], ["P", "2a", 0.4044, 0.676, 0.0325], ["O", "2a", 0.0523, 0.5301, 0.3657], ["O", "2a", 0.1377, 0.1522, 0.3765], ["O", "2a", 0.2025, 0.8185, 0.992], ["O", "2a", 0.2419, 0.5192, 0.0145], ["O", "2a", 0.3988, 0.1974, 0.7364], ["O", "2a", 0.3914, 0.9221, 0.5838], ["O", "2a", 0.3966, 0.1762, 0.0912]], "relaxed_in": "r²SCAN", "starting_structure": "a measured one from the Crystallography Open Database"}, "values": {"conductivity_W_per_m_K": 1.9, "conductivity_by_axis_W_per_m_K": {"a": 1.9, "b": 1.9, "c": 2.0}, "principal_conductivities_W_per_m_K": [1.6, 1.9, 2.1], "isotopically_pure_conductivity_W_per_m_K": 1.9, "conductivity_in_100_nm_grains_W_per_m_K": 1.7, "conductivity_by_axis_within_one_100_nm_grain_W_per_m_K": {"a": 1.7, "b": 1.7, "c": 1.7}, "frequency_below_which_heat_is_carried_in_100_nm_grains_cm-1": {"50%": 64, "90%": 307}, "percent_of_heat_by_the_lowest_three_branches_in_100_nm_grains": 71, "lattice_thermal_diffusivity_mm2_per_s": 0.67, "isochoric_heat_capacity_MJ_per_m3_K": 2.83, "heat_carriers": {"median_free_path_nm": 15, "median_speed_km_per_s": 3.4, "median_lifetime_ps": 3.8, "percent_of_heat_capacity_that_carries_half_the_heat": 0.34}, "frequency_below_which_heat_is_carried_cm-1": {"50%": 57, "90%": 260}, "percent_of_heat_by_frequency_cm-1": {"0 to 50": 47, "50 to 100": 30, "100 to 150": 7, "150 to 200": 4, "200 to 250": 2, "250 to 300": 2, "300 to 350": 1, "350 to 400": 1, "400 to 450": 1, "over 450": 5}, "percent_of_heat_by_branch": {"1": 27, "2": 28, "3": 22, "4": 2, "5": 1, "6": 2, "7 to 66": 19}, "modes_that_carry_the_most_heat": [{"branch": 3, "at": "q = (0, 0, 1/7)", "equivalent_wavevectors": 2, "frequency_cm-1": 47, "speed_km_per_s": 6.7, "lifetime_ps": 8.3, "percent_of_heat": 4.7}, {"branch": 1, "at": "q = (1/9, 0, 0)", "equivalent_wavevectors": 2, "frequency_cm-1": 28, "speed_km_per_s": 3.6, "lifetime_ps": 21, "percent_of_heat": 4.0}, {"branch": 3, "at": "q = (0, 1/5, 0)", "equivalent_wavevectors": 2, "frequency_cm-1": 49, "speed_km_per_s": 5.5, "lifetime_ps": 8.1, "percent_of_heat": 3.8}, {"branch": 1, "at": "q = (0, 1/5, 0)", "equivalent_wavevectors": 2, "frequency_cm-1": 33, "speed_km_per_s": 4.0, "lifetime_ps": 13, "percent_of_heat": 3.1}, {"branch": 2, "at": "q = (0, 1/5, 0)", "equivalent_wavevectors": 2, "frequency_cm-1": 39, "speed_km_per_s": 4.8, "lifetime_ps": 8.7, "percent_of_heat": 3.1}, {"branch": 2, "at": "q = (1/9, 1/5, 0)", "equivalent_wavevectors": 4, "frequency_cm-1": 45, "speed_km_per_s": 4.1, "lifetime_ps": 7.2, "percent_of_heat": 3.1}, {"branch": 2, "at": "q = (1/9, 0, 0)", "equivalent_wavevectors": 2, "frequency_cm-1": 35, "speed_km_per_s": 4.3, "lifetime_ps": 11, "percent_of_heat": 3.0}, {"branch": 3, "at": "q = (1/9, 0, 0)", "equivalent_wavevectors": 2, "frequency_cm-1": 45, "speed_km_per_s": 6.2, "lifetime_ps": 5.0, "percent_of_heat": 2.7}], "heat_capacity_weighted_anharmonic_linewidth_percent_of_frequency": 5.4, "that_linewidth_without_four_phonon_scattering_percent": 3.3, "cubic_forces_at_classical_thermal_displacements_percent_of_harmonic": 19, "four_phonon_percent_of_heat_carrying_phonons_scattering": 31, "tunnelling_percent_of_conductivity": 36}, "ground_state": {"method": "r²SCAN", "program": "dft", "energy_above_hull_meV_per_atom": 0, "magnetic_order": "none"}, "notes_on_the_results": {"notes": ["The direction of the lowest principal value lies 35° from the normal to b and c.", "The conductivity would be 37% higher without four-phonon scattering, and unchanged in the relaxation-time approximation.", "Our own correction for the longest sound waves, which phono3py's mesh samples poorly, gives 13% of the conductivity.", "The grains' walls are taken to scatter every phonon. The conductivity in grains includes 0.67 W/(m K) of tunnelling, which was calculated again with the walls' scattering added to the modes' widths. The values by axis within one grain include tunnelling.", "Tunnelling isn't calculated again for the mean values without four-phonon scattering and with one isotope of each element, but is held at 0.67 W/(m K).", "By the fitted force constants, the lowest optical mode at Γ is 90 cm⁻¹, with 62% of its kinetic energy on O (14% on O7 and 11% on O1) and 30% on P (16% on P1 and 15% on P2); and the lowest mode of the waves that double the cell, at q = (0, 0, 1/2), is 61 cm⁻¹, moving the atoms mostly along a, with 53% of its kinetic energy on O (15% on O1), 27% on P (14% on P2 and 14% on P1) and 17% on Sc. A mode can be low because its atoms are heavy, so these shares needn't show which atom is held most loosely.", "At 600 K its phonons are strongly damped. Heat then also shifts their frequencies, which is left out, and can change the value by a third or more.", "A separate calculation of its harmonic spectrum, by frozen waves, found no imaginary mode at its own wavevectors."]}, "run_times": {"this_property": ["Drawing of randomly displaced supercells: 5 s on 4 vCPUs (AMD EPYC).", "r²SCAN single point, 130 runs: from 7 s (88 atoms, 4 k-points) to 26 s (110 atoms, 2×2×2 k-mesh) on 16 vCPUs (AMD EPYC), summing to 25 min.", "r²SCAN single point, 16 runs (66 atoms, 4 k-points): 16 to 22 s each on 4 vCPUs (AMD EPYC), summing to 4.9 min.", "r²SCAN DFPT permittivity and Born charges with their ground state (22 atoms, 40 k-points, further k-points of its own for the field's response): 17 s on 16 vCPUs (AMD EPYC).", "phono3py and FourPhonon, phonon Boltzmann transport with three-phonon scattering and randomly sampled four-phonon processes, after a fit of force constants to given forces (22 atoms, 315 three-phonon q-points): 21 min on 16 vCPUs (AMD EPYC).", "Together these used 13 vCPU-hours."]}}